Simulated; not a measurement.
{"material": "amorphous SiO₂/largely crystalline HfO₂ with an oxide layer of 50% Ga and 50% Li", "family": "dipole layers between amorphous silica and largely crystalline hafnia", "design": {"dopant": "Li", "codopant": "Ga", "share": 50}, "added_cations_1e14_per_cm2": {"Ga": 3.63, "Li": 3.63}, "method": "Learned potentials made this structure. NEP89 quenched the two films, and PET-MAD relaxed them, and then, with every mass set to 25 u, melted the middle of the stack at 5000 K, held it at 3200 K for 4.5 ps, cooled it to 1400 K in 9 ps and then to 100 K, and relaxed it. r²SCAN at 500 eV (PAW, Γ point, dipole correction) then relaxed it for up to 12 steps, towards 0.12 eV/Å. Atoms tagged 0 stayed where the potentials put them, and those tagged 2 moved as one body. The undoped stacks' and crystalline oxides' values were calculated beforehand in the DFT code, with the same PAW files. A threshold shift is the vacuum step of a blank, which is the same stack with a layer of HfO₂, less this stack's.", "check_against_measurements": "This method missed its check: for six elements, differences between mean shifts were 0.32 V off, where 0.25 was allowed and predicting no change gives 0.44. That supports a large change's direction, and not its size. The other quantities are unchecked. No measured shift was compared for Ga. No measured shift was compared for Li.", "limits": "There is no silicon channel, gate metal or fixed charge, and the layer was put at the interface by hand. The potentials have no explicit long-range electrostatics. PET-MAD's energies favour large dipoles more than r²SCAN's do, so it probably exaggerates differences between layers. The slab's free faces can set its gap. The melt's height is fixed by an assumed volume for each oxide, which the added thickness mostly repeats.", "note": "This is one small glass. Its step scatters from glass to glass by 0.6 to 1.2 V, depending on the layer, so only the mean of many is a prediction. A state's shares are as the DFT code divides it among the atoms, and another division would give other shares.", "zero_of_the_shifts": "The blank only adds HfO₂ to HfO₂, which should shift nothing, yet its vacuum step lies 0.26 ± 0.05 V from that of the stack with no layer, for an unknown cause. So the zero of these shifts is unsure by about that much, and those from the blank were mostly more negative than the measured ones.", "threshold_shift_of_all_cells_V": {"mean": -0.603, "standard_error": 0.082, "cells": 127, "mean_from_the_stack_with_no_layer": -0.336}, "r2SCAN": {"vacuum_step_hafnia_less_silica_eV": -3.452, "slab_gap_eV": 1.783, "highest_filled_state_shares": {"O": 0.94, "Si": 0.04, "Hf": 0.0, "Li": 0.02, "Ga": 0.0}, "lowest_empty_state_shares": {"O": 0.46, "Si": 0.01, "Hf": 0.45, "Li": 0.0, "Ga": 0.08}, "threshold_shift_V": 1.932, "largest_force_left_eV_per_angstrom": 0.116, "dopants": {"Ga": {"effective_coordination_number": 3.88, "oxygen_bond_angstrom": 1.844, "share_of_its_oxygens_on_Si": 0.27, "share_of_its_oxygens_on_Hf": 0.73}, "Li": {"effective_coordination_number": 2.94, "oxygen_bond_angstrom": 1.909, "share_of_its_oxygens_on_Si": 0.67, "share_of_its_oxygens_on_Hf": 0.67}}, "Si_O_Si_bridges": 41, "oxygens_on_one_Si": 14, "O_O_bonds": 0}, "structure_from_the_learned_potentials": {"cell_angstrom": [10.5, 10.5, 28.0], "elements": "O Si O Si O O O Si O O Si Si O O Si Si O Si O Si O O O O O O Si O O Si Si O Si O O O O O O O O O Si O Si Si Si Si O O O O O O O O Si Si O O O O Si Si O O Si O O O O Si O O Hf O Hf O O O O O O O Hf Hf O Hf O O O O O O O O O O O Hf O Hf O O O Hf Hf O Hf O Hf O O O O Hf O O O O O Hf Hf Hf O Hf O Hf O O O O O Hf Hf O Hf Hf Hf O Hf O Hf O O O Li O Ga Ga O O Li O Li Li Ga Ga O O", "tags": "1001101011100111000101100011100111001000000110010111100010001011001111101211211111111112221221112222222121112221222121212221111122212112222111221111111111111111", "positions_angstrom": [[6.543, 2.903, 17.488], [8.084, 5.656, 6.511], [2.458, 1.23, 7.707], [2.811, 2.996, 11.245], [3.948, 5.938, 9.759], [4.621, 7.228, 5.416], [2.434, 3.149, 9.718], [8.967, 0.831, 7.095], [5.675, 9.454, 12.877], [5.929, 7.981, 10.293], [5.168, 3.666, 17.992], [7.81, 8.662, 6.712], [7.625, 8.585, 8.345], [8.737, 6.828, 10.709], [1.719, 7.869, 12.03], [6.552, 9.165, 9.508], [8.011, 5.58, 8.139], [2.859, 3.557, 5.678], [8.404, 7.239, 6.184], [9.29, 8.116, 11.556], [5.014, 1.647, 7.153], [0.13, 7.86, 12.496], [1.429, 3.196, 12.085], [6.356, 9.006, 6.08], [0.539, 3.223, 7.875], [4.599, 8.04, 7.879], [4.755, 5.326, 11.002], [8.94, 4.286, 10.078], [6.498, 7.902, 17.332], [5.016, 5.669, 5.83], [3.93, 6.607, 8.305], [7.174, 10.214, 10.708], [1.242, 7.368, 9.108], [4.828, 6.445, 12.137], [9.648, 1.973, 6.146], [4.716, 5.544, 7.408], [3.236, 1.43, 11.524], [10.43, 6.488, 8.863], [6.643, 5.344, 5.746], [5.637, 10.237, 8.669], [2.336, 6.854, 8.063], [2.965, 3.714, 7.289], [6.07, 1.26, 8.3], [1.298, 0.753, 13.117], [7.129, 9.904, 12.295], [10.417, 3.417, 6.357], [4.815, 8.59, 6.35], [1.97, 0.423, 11.639], [9.85, 0.458, 8.389], [9.655, 9.37, 10.62], [0.96, 0.705, 10.41], [3.946, 4.038, 11.655], [1.735, 7.07, 10.647], [3.967, 4.629, 5.083], [7.546, 1.38, 7.653], [0.984, 8.976, 8.955], [8.139, 2.234, 13.427], [3.644, 0.997, 6.565], [3.87, 9.921, 6.135], [9.304, 4.615, 6.126], [6.259, 4.977, 10.607], [1.226, 3.705, 5.374], [9.046, 5.746, 9.419], [0.849, 2.352, 13.34], [8.76, 9.914, 6.307], [3.258, 1.998, 5.318], [0.07, 10.146, 9.543], [7.638, 0.644, 13.282], [6.167, 2.312, 9.536], [9.769, 2.338, 13.423], [2.315, 9.368, 11.694], [2.073, 2.758, 8.241], [1.656, 2.935, 14.609], [3.113, 9.012, 21.095], [8.439, 3.977, 16.572], [8.31, 7.629, 19.242], [1.36, 7.898, 21.381], [3.117, 7.531, 17.274], [5.703, 6.544, 14.531], [4.681, 2.519, 19.096], [1.277, 10.356, 19.063], [8.56, 5.05, 18.628], [4.872, 10.49, 18.68], [4.237, 4.104, 16.743], [2.977, 0.929, 18.746], [3.206, 6.34, 18.816], [10.048, 7.558, 17.513], [10.111, 10.485, 22.484], [8.36, 4.082, 22.91], [4.859, 4.082, 22.917], [0.924, 8.296, 15.561], [8.362, 1.276, 22.859], [1.363, 9.336, 22.907], [1.467, 7.546, 19.245], [8.407, 8.007, 15.541], [1.406, 5.114, 18.311], [10.11, 9.012, 21.094], [8.36, 9.334, 22.91], [4.86, 6.525, 22.86], [3.112, 5.232, 22.486], [10.108, 1.235, 20.899], [3.113, 10.481, 22.486], [1.358, 6.526, 22.852], [5.084, 5.062, 18.858], [1.357, 1.278, 22.856], [1.276, 8.88, 17.518], [10.142, 6.172, 18.89], [4.656, 8.984, 15.306], [6.611, 10.483, 22.486], [3.113, 3.762, 21.095], [8.359, 2.646, 21.384], [6.99, 5.447, 16.799], [6.607, 3.763, 21.096], [3.112, 1.235, 20.904], [4.861, 9.333, 22.913], [9.996, 1.084, 18.797], [6.605, 6.486, 20.904], [2.883, 10.089, 17.152], [6.608, 9.014, 21.094], [1.295, 2.372, 19.317], [10.11, 6.484, 20.899], [8.359, 7.898, 21.383], [6.609, 5.231, 22.488], [4.646, 7.809, 13.511], [4.837, 7.576, 19.222], [8.345, 9.095, 17.521], [7.009, 0.081, 16.995], [4.621, 8.955, 17.245], [1.364, 4.084, 22.909], [3.112, 6.485, 20.902], [4.864, 1.276, 22.862], [4.772, 1.583, 15.086], [8.362, 6.523, 22.854], [3.421, 2.789, 15.496], [6.762, 6.357, 18.719], [10.112, 3.76, 21.094], [4.861, 7.895, 21.385], [1.362, 2.646, 21.382], [10.112, 5.232, 22.483], [10.061, 10.17, 17.23], [6.718, 1.101, 18.746], [8.329, 10.318, 19.144], [4.86, 2.645, 21.386], [6.609, 1.237, 20.902], [9.645, 5.336, 15.794], [2.483, 2.199, 17.151], [1.56, 9.313, 14.226], [8.353, 2.29, 19.304], [1.16, 3.381, 17.773], [10.042, 7.127, 15.599], [8.105, 8.585, 12.552], [10.009, 2.746, 17.3], [6.802, 6.719, 11.17], [7.824, 2.808, 14.975], [6.534, 1.64, 15.792], [5.207, 0.01, 14.335], [6.936, 6.929, 15.677], [7.286, 3.464, 10.457], [7.473, 3.029, 12.245], [2.603, 7.558, 13.331]]}, "structure_after_r2SCAN": {"cell_angstrom": [10.5, 10.5, 28.0], "elements": "O Si O Si O O O Si O O Si Si O O Si Si O Si O Si O O O O O O Si O O Si Si O Si O O O O O O O O O Si O Si Si Si Si O O O O O O O O Si Si O O O O Si Si O O Si O O O O Si O O Hf O Hf O O O O O O O Hf Hf O Hf O O O O O O O O O O O Hf O Hf O O O Hf Hf O Hf O Hf O O O O Hf O O O O O Hf Hf Hf O Hf O Hf O O O O O Hf Hf O Hf Hf Hf O Hf O Hf O O O Li O Ga Ga O O Li O Li Li Ga Ga O O", "tags": "1001101011100111000101100011100111001000000110010111100010001011001111101211211111111112221221112222222121112221222121212221111122212112222111221111111111111111", "positions_angstrom": [[6.138, 2.457, 17.614], [8.084, 5.656, 6.511], [2.458, 1.23, 7.707], [2.679, 2.956, 11.303], [3.92, 5.885, 9.742], [4.621, 7.228, 5.416], [2.348, 3.074, 9.761], [8.967, 0.831, 7.095], [5.563, 9.202, 13.013], [5.914, 7.893, 10.237], [4.784, 3.202, 18.179], [7.81, 8.662, 6.712], [7.625, 8.585, 8.345], [8.732, 6.797, 10.71], [1.684, 7.854, 11.998], [6.508, 9.122, 9.493], [8.011, 5.58, 8.139], [2.859, 3.557, 5.678], [8.404, 7.239, 6.184], [9.221, 8.129, 11.509], [5.014, 1.647, 7.153], [0.089, 7.982, 12.451], [1.286, 3.101, 12.164], [6.356, 9.006, 6.08], [0.539, 3.223, 7.875], [4.599, 8.04, 7.879], [4.664, 5.268, 11.014], [8.892, 4.276, 10.108], [6.12, 7.455, 17.457], [5.016, 5.669, 5.83], [3.93, 6.607, 8.305], [7.014, 10.128, 10.793], [1.236, 7.368, 9.09], [4.721, 6.424, 12.128], [9.648, 1.973, 6.146], [4.716, 5.544, 7.408], [3.156, 1.412, 11.63], [10.43, 6.488, 8.863], [6.643, 5.344, 5.746], [5.637, 10.237, 8.669], [2.336, 6.854, 8.063], [2.965, 3.714, 7.289], [6.07, 1.26, 8.3], [1.166, 0.625, 13.128], [6.958, 9.739, 12.354], [10.417, 3.417, 6.357], [4.815, 8.59, 6.35], [1.935, 0.347, 11.688], [9.85, 0.458, 8.389], [9.526, 9.361, 10.537], [0.921, 0.625, 10.468], [3.784, 4.04, 11.69], [1.697, 7.041, 10.638], [3.967, 4.629, 5.083], [7.546, 1.38, 7.653], [0.984, 8.976, 8.955], [7.955, 2.049, 13.47], [3.644, 0.997, 6.565], [3.87, 9.921, 6.135], [9.304, 4.615, 6.126], [6.186, 4.898, 10.73], [1.226, 3.705, 5.374], [9.048, 5.721, 9.412], [0.668, 2.198, 13.366], [8.76, 9.914, 6.307], [3.258, 1.998, 5.318], [0.037, 10.125, 9.535], [7.425, 0.486, 13.354], [6.161, 2.292, 9.552], [9.59, 2.137, 13.504], [2.382, 9.313, 11.722], [2.073, 2.758, 8.241], [1.398, 2.749, 14.706], [2.722, 8.476, 21.205], [8.079, 3.524, 16.732], [7.934, 7.128, 19.366], [0.97, 7.362, 21.49], [2.742, 7.026, 17.358], [5.169, 6.174, 14.726], [4.286, 2.013, 19.224], [0.891, 9.847, 19.166], [8.164, 4.568, 18.771], [4.508, 10.0, 18.754], [3.766, 3.747, 17.033], [2.589, 0.428, 18.833], [2.833, 5.823, 18.895], [9.655, 7.098, 17.645], [9.721, 9.949, 22.593], [7.969, 3.546, 23.019], [4.468, 3.546, 23.026], [0.519, 7.801, 15.653], [7.972, 0.74, 22.968], [0.972, 8.8, 23.017], [1.094, 7.027, 19.345], [8.015, 7.491, 15.637], [1.01, 4.598, 18.431], [9.72, 8.476, 21.204], [7.969, 8.798, 23.019], [4.47, 5.989, 22.969], [2.722, 4.696, 22.595], [9.717, 0.699, 21.008], [2.722, 9.945, 22.596], [0.967, 5.99, 22.962], [4.777, 4.556, 19.091], [0.966, 0.742, 22.965], [0.901, 8.382, 17.608], [9.76, 5.675, 18.988], [4.417, 8.727, 15.441], [6.22, 9.947, 22.595], [2.723, 3.226, 21.204], [7.969, 2.11, 21.493], [6.611, 4.995, 16.915], [6.216, 3.227, 21.206], [2.722, 0.699, 21.013], [4.471, 8.797, 23.022], [9.614, 0.578, 18.896], [6.215, 5.95, 21.013], [2.493, 9.595, 17.268], [6.218, 8.478, 21.203], [0.927, 1.862, 19.416], [9.72, 5.948, 21.009], [7.969, 7.362, 21.493], [6.219, 4.695, 22.597], [4.426, 7.596, 13.603], [4.434, 7.061, 19.334], [7.964, 8.637, 17.605], [6.714, -0.314, 17.073], [4.231, 8.483, 17.328], [0.973, 3.548, 23.019], [2.722, 5.949, 21.011], [4.474, 0.74, 22.971], [4.465, 1.305, 15.229], [7.972, 5.987, 22.963], [3.095, 2.474, 15.644], [6.387, 5.886, 18.832], [9.721, 3.224, 21.204], [4.47, 7.359, 21.494], [0.972, 2.11, 21.492], [9.721, 4.696, 22.592], [9.686, 9.692, 17.331], [6.335, 0.619, 18.827], [7.932, 9.812, 19.249], [4.469, 2.109, 21.496], [6.219, 0.701, 21.011], [9.346, 4.852, 16.044], [2.123, 1.705, 17.222], [0.765, 8.835, 14.156], [7.966, 1.792, 19.412], [0.794, 2.872, 17.858], [9.649, 6.631, 15.749], [8.055, 8.51, 12.564], [9.627, 2.244, 17.444], [6.794, 6.644, 11.108], [7.562, 2.52, 15.047], [6.266, 1.255, 15.815], [4.889, -0.253, 14.42], [6.51, 6.46, 15.785], [7.25, 3.422, 10.503], [7.383, 2.917, 12.294], [2.414, 7.428, 13.357]]}, "run_times": ["melt and quench of 2 cells with the learned potential PET-MAD, 64 runs (160 atoms): 3,092 to 6,317 s each on 4 vCPUs (AMD EPYC, Intel Xeon).", "r²SCAN relaxation, 128 runs (160 atoms): 94 to 675 s each on 16 vCPUs (AMD EPYC, Intel Xeon).", "HSE06 single point, 4 runs (160 atoms): 408 to 799 s each on 16 vCPUs (AMD EPYC, Intel Xeon)."]}